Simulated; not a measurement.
{"formula": "SrPd8Zn4", "space_group": "I4/mmm", "property": "Bader charges", "method": {"name": "r²SCAN, with Bader's analysis of the density", "program": "our DFT code", "known_error": "In our tests on over 100 crystals, our DFT code's and VASP's mean charges of an element differed by 0.01 e in the median, and by about 0.3 e at most, in perchlorates, where our DFT code's match a calculation with all the electrons."}, "notes": ["Sites are numbered by element in the order of the structure's list, and are given only where an element's atoms differ by 0.05 e or more.", "A Bader charge is not an oxidation state: in a salt it's usually smaller, and in an alloy it also counts how the atoms share the space.", "Our own script averages the atoms' charges, and gives any maximum of the density on a bond between two like atoms of a non-metal or metalloid to those atoms.", "Electrons between the atoms, as in an electride, count as an atom's unless the density has a maximum there."], "values": {"mean_charges_e": {"Sr": 1.38, "Pd": -0.36, "Zn": 0.37}, "charges_of_unlike_sites_e": {"Pd1": -0.3, "Pd2": -0.41}, "mean_basin_volumes_Å3": {"Sr": 16.6, "Pd": 17.7, "Zn": 11.9}}, "structure": {"cell": {"a": 8.837, "c": 5.265}, "sites": [["Sr", "2a", 0, 0, 0], ["Pd", "8i", 0.3455, 0, 0], ["Pd", "8j", 0.2748, 0.5, 0], ["Zn", "8f", 0.25, 0.25, 0.25]], "relaxed_in": "r²SCAN", "starting_structure": "a calculated one from the Alexandria database"}, "ground_state": {"method": "r²SCAN", "program": "our DFT code", "energy_above_hull_meV_per_atom": 46, "magnetic_order": "none"}, "run_times": {"this_property": ["Our DFT code, r²SCAN single point with Bader charges (13 atoms, 500 k-points): 99 s on 4 vCPUs (Intel Xeon)."]}}